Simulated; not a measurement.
{"film": "amorphous In–Si–Zn oxide (In:Si:Zn = 3:1:2)", "defect": "an oxygen vacancy", "method": "Plane-wave PAW DFT in our DFT code, at the one k-point (¼, ¼, ¼) and at the film's own fixed lattice. r²SCAN found the structures, with the middle of a smooth cutoff at 330 eV in the searches and then at 540 eV. HSE06, DD-PBE0 and HISS are single points at those structures, at 510 eV. DD-PBE0 has 1/ε∞ = 0.282 of exact exchange, by the film's calculated ε∞, and HISS is a double range-separated hybrid. An even number of electrons was relaxed without spin, and then tested for a lower magnetic state in r²SCAN, but in the hybrids only at saddles with a narrow gap. \"HSE06, relaxed\" is no single point, but has each structure converged again in HSE06. At each charge DFT relaxed starting structures about the site, and for a full shell that stayed there a learned potential proposed more. The lowest form at the site was taken, which needn't be the lowest in the cell. Where hops were searched, it then settled, step by step, into any lower minimum that it reaches with its electrons kept, either over less than 0.2 eV or, if that minimum is no hop away, by a way no higher than its lowest hop. Values are for the settled form unless they say otherwise. A vacancy lies at that O site of the perfect film which is left over when all O are matched to those by the least movement, so it can move while trapped electrons stay on some of the same metals. An ionised one often settles at another site, and its main level then includes that move. Annealing, which wasn't done, would let an ionised one find lower sites and the glass close up further about it, and so raise its levels. Where no other start held two electrons, some moved metals or an O by 1 to 3 Å to make room for them, and how fast such a form arises is unknown. A formation energy has the Fermi level at the conduction edge, counts O from ½O₂ and H from ½H₂ at rest, and has Kumagai and Oba's correction for a charge's images. A level (q/q′) is the Fermi level at which those charges tie. Levels are counted from the same method's conduction edge in the perfect cell, with its atoms at rest, so a negative one is in the gap and a positive one in the band. A hop moves an O or H by over 1.5 Å to another site, or changes what an H is bonded to. It keeps any trapped electrons at every minimum and saddle on its way, and in r²SCAN has a barrier back of at least 0.15 eV. Its barrier is r²SCAN's highest saddle over the start, with no zero-point energy or correction for images. Where it has several, those within 0.1 eV of that one were tested too, and some lower ones, as where its prefactor is large. Its rate adds the waiting time over any of them that lengthens the wait by a quarter or more in some method. An untested one may still be the slowest. A rate is along that one way, and counts no time in any minimum but the start. A hop's end may fall further. A single hop may be undone, so these aren't the activation energies of diffusion. Rates are from harmonic transition-state theory with quantum modes and no thermal expansion, times Skodje and Truhlar's tunnelling factor for a parabolic barrier. A prefactor is one saddle's rate divided by exp(−barrier/kT), so it includes the zero-point energy, which the barrier leaves out. Every method's rate has r²SCAN's prefactor, in which any other mode within 15 cm⁻¹ of zero counts as 15. A site that has no such form, as one that traps nothing, has no value. A hop is a site's lowest of its sort in r²SCAN, even where the defect would sooner ionise. A site has no value where none of that sort was converged, and may have none where its search suggests a lower one, so those that have one needn't be typical. Nor has it one in a method in which the hop is shallow, with a filled level at its start or a counted saddle over the conduction edge or within 0.3 eV of it. Two sites of a cell that give the same values, as where they lead to one form, count once. Each quantity is over the sites that have it in all the methods shown, and a method that lacks over a fifth of its sites isn't shown. Sites are grouped by the metals about the vacant site, the hydroxyl's O or the hydride, and for a level about the O that was taken out.", "film's_making": "The film is modelled by 6 cubic and periodic cells of 145 atoms, with no surface and no hydrogen of their own. They're fully oxidised (In at +3, Si at +4, Zn at +2), so no cation dopes them, and they have no carriers. A learned potential cooled each from a melt, at 30 K/ps from 1,900 to 700 K, at no pressure. Its cations began mixed at random, and cells so small can't show whether they would separate. r²SCAN relaxed the cells to zero pressure, though a cube keeps a shear stress, mostly of 1 to 2 GPa, and aged them: it put a vacancy (neutral, and +2) or a proton at each O, or a hydride beside each metal atom, relaxed, undid that and relaxed again, and kept forms that were over 0.04 eV lower with no O–O or metal–metal bond. A wider search can still find lower ones. A sputtered or ALD film isn't made so, and its structure may differ.", "known_errors": {"levels": "A random sample of defects was repeated, across some tens of amorphous oxides of In or Sn with various other cations. At the same structures, 34 r²SCAN levels differed in VASP by 0.03 eV, and 70 formation energies by 0.05 (root mean squares; 2 and 4% of the gap). From each method's conduction edge, 136 levels lay on average 0.53 eV higher in r²SCAN than in the RPA with G₀W₀'s edge, and 0.38 higher in HSE06 (20 and 14% of G₀W₀'s gap). DD-PBE0's and HISS's differed from the RPA's by 2 and 4% of it (root mean squares), though their gaps are 19 and 23% wider. None of those was a one-electron level, or that of a hydroxyl's own search. The following tests are of the same methods in amorphous In–Ga–Zn oxides, and not in this film. At 34 sites r²SCAN's search was repeated with twice the effort and another seed. Of their 60 forms, 49 kept their energy within 0.05 eV. Seven came out lower, by up to 0.4 eV (about 30% of r²SCAN's gap), and four higher, by up to 0.75. Forms in five compositions were relaxed again in cells eight times as large, in r²SCAN at the lower cutoff and with no new search. Some bare vacancies then gave their electrons to the band, and fell by 0.4 to 1.5 eV (30% of r²SCAN's gap or more), so the small cell can hold forms that a film wouldn't. They were all three neutral ones whose filled level lay within 0.3 eV of the conduction edge, three of 13 from there to 0.7, and seven of nine at +1 within 0.6, but none of 13 deeper forms. With electrons kept at the defect, 39 levels moved by 0.05 eV (root mean square; 4% of that gap), and 81 formation energies by 0.06, but 20 others, in which more than five atoms move over 0.5 Å, by 0.18 (15%). Where the ionised vacancy barely stays at its site, how far it settles depends on the search. ", "hops": "A random sample of defects was repeated, across some tens of amorphous oxides of In or Sn with various other cations. At the same structures, 55 r²SCAN barriers differed in VASP by 0.04 eV (root mean square; 5% of their mean). Against the RPA at the same structures, 227 barriers differed by 14% of their mean in r²SCAN, 8% in HSE06, 7% in DD-PBE0 and 18% in HISS (root mean squares). On average r²SCAN's were 7% lower, and HISS's 7% higher. The following tests are of the same methods in amorphous In–Ga–Zn oxides, and not in this film. At 34 sites r²SCAN's search was repeated with twice the effort and another seed. Of their 50 lowest barriers, 37 stayed within 0.05 eV. The rest moved by a median of 24%, and three several-fold, mostly as the defect began in another form. At the full cutoff and with opposite finite differences, 12 hops' r²SCAN prefactors moved by 0.08 of a decade (root mean square; 20%), but the harmonic approximation itself wasn't tested. Converged again in cells eight times as large, in r²SCAN at the lower cutoff, 61 barriers moved by 0.10 eV (root mean square; 12% of their mean), and most where the defect rearranges the film widely. Nine more had saddles whose filled level lay over r²SCAN's conduction edge or within 0.3 eV of it, and at least four of those ionised. Even with their electrons kept at the defect, the nine fell by 25% on average (17% in HSE06 at those structures), and two by over 75%. "}, "lab_check": {"levels": "Nothing that this method gives for defects in this film has been checked against measurements. Against six measured amorphous oxides with Sn or Mg, HSE06's gaps were on average 31% too narrow, and HISS's and DD-PBE0's 12 and 15% off (root mean squares). What follows is of the same method in oxides of In, Ga and Zn alone. We found no measured thermodynamic level or formation energy of this defect in an amorphous film, so those and their trends with composition are unchecked. In crystalline ZnO, each method makes the vacancy deep, with no stable +1 charge, as is observed. Its filled level's depth there was 32% (1.0 eV) less than its absorption peak's energy in HSE06, which misses our bar of 0.8 eV, and 9 to 11% less in DD-PBE0 and HISS. With no bar set, 53 neutral vacancies' filled levels in amorphous InGaZnO₄ were compared with the mean optical depths of states in two sorts of transistor, which were put down to vacancies only by comparison with DFT. On average HSE06's were 17 and 31% too shallow, DD-PBE0's 36 and 13% too deep, and HISS's within 15%. HSE06's gap of amorphous InGaZnO₄ is 21% under measured ones, and DD-PBE0's and HISS's are 8 to 9% over.", "hops": "Nothing that this method gives for defects in this film has been checked against measurements. Against six measured amorphous oxides with Sn or Mg, HSE06's gaps were on average 31% too narrow, and HISS's and DD-PBE0's 12 and 15% off (root mean squares). What follows is of the same method in oxides of In, Ga and Zn alone. We found no measured barrier or rate that is known to be this defect's, so these values are unchecked. Models of films' anneals and transistors' drift that were built on like calculations have missed their tests against measurements."}, "density_g/cm³": 5.81, "sites": "24 in 6 cells, each chosen at random, apart from its cell's others", "of_which_are_in_a_lower_form_of_their_cell,_to_which_the_defect_led,_and_needn't_be_typical": 4, "mean_gap_eV": {"r²SCAN": 1.42, "HSE06": 2.52, "DD-PBE0": 3.53, "HISS": 3.42, "HSE06, relaxed": 2.59}, "sites_that_trap_no_further_electrons_in_r²SCAN,_which_alone_searched_them": 1, "other_sites_by_their_stable_charge_at_the_conduction_edge,_before_any_hop": {"r²SCAN": {"+2": 19, "0": 4}, "HSE06": {"+2": 14, "0": 9}, "DD-PBE0": {"0": 17, "+2": 6}, "HISS": {"0": 13, "+2": 10}, "HSE06, relaxed": {"+2": 12, "0": 7}}, "sites_whose_lowest_way_out_found_in_r²SCAN_is_to_ionise,_by_charge": {"0": 21}, "the level (+2/0) from the conduction edge, in eV": {"sites": 19, "mean": {"r²SCAN": 0.43, "HSE06": 0.23, "DD-PBE0": -0.19, "HISS": -0.08, "HSE06, relaxed": 0.19}, "standard_deviation": {"r²SCAN": 0.51, "HSE06": 0.52, "DD-PBE0": 0.52, "HISS": 0.54, "HSE06, relaxed": 0.51}, "least": {"r²SCAN": -0.51, "HSE06": -0.78, "DD-PBE0": -1.22, "HISS": -1.19, "HSE06, relaxed": -0.81}, "most": {"r²SCAN": 1.72, "HSE06": 1.57, "DD-PBE0": 1.15, "HISS": 1.26, "HSE06, relaxed": 1.5}, "HSE06's_mean_by_the_metals": {"In2Si": "0.62 at 4 sites", "In2Zn": "0.07 at 3 sites"}, "note": "It leaves out the 1 at which r²SCAN traps nothing, and so is probably too deep for the film as a whole. At 2 of those 19 sites it rests on a form that is shallow in r²SCAN, with a filled level over the conduction edge or within 0.3 eV of it, and half or more of such forms ionised in a larger cell of an In–Ga–Zn oxide."}, "the level (+2/0) from the conduction edge once each charge has made the most downhill of its lowest few hops, if any, in eV": {"sites": 19, "mean": {"r²SCAN": 0.46, "HSE06": 0.26, "DD-PBE0": -0.16, "HISS": -0.04, "HSE06, relaxed": 0.23}, "standard_deviation": {"r²SCAN": 0.41, "HSE06": 0.42, "DD-PBE0": 0.42, "HISS": 0.45, "HSE06, relaxed": 0.41}, "least": {"r²SCAN": -0.31, "HSE06": -0.6, "DD-PBE0": -1.05, "HISS": -1.05, "HSE06, relaxed": -0.64}, "most": {"r²SCAN": 1.5, "HSE06": 1.31, "DD-PBE0": 0.88, "HISS": 0.97, "HSE06, relaxed": 1.26}, "HSE06's_mean_by_the_metals": {"In2Si": "0.44 at 3 sites", "In2Zn": "0.09 at 3 sites", "In2Zn2": "0.24 at 3 sites"}, "note": "It leaves out the 1 at which r²SCAN traps nothing, and so is probably too deep for the film as a whole. At 2 of those 19 sites it rests on a form that is shallow in r²SCAN, with a filled level over the conduction edge or within 0.3 eV of it, and half or more of such forms ionised in a larger cell of an In–Ga–Zn oxide."}, "the level (+2/0) from the conduction edge with both charges at the chosen site, before any settling elsewhere, in eV": {"sites": 19, "mean": {"r²SCAN": 0.21, "HSE06": 0.0, "DD-PBE0": -0.42, "HISS": -0.32, "HSE06, relaxed": -0.03}, "standard_deviation": {"r²SCAN": 0.55, "HSE06": 0.58, "DD-PBE0": 0.58, "HISS": 0.6, "HSE06, relaxed": 0.57}, "least": {"r²SCAN": -0.96, "HSE06": -1.25, "DD-PBE0": -1.68, "HISS": -1.64, "HSE06, relaxed": -1.27}, "most": {"r²SCAN": 1.72, "HSE06": 1.58, "DD-PBE0": 1.16, "HISS": 1.23, "HSE06, relaxed": 1.53}, "HSE06's_mean_by_the_metals": {"In2Si": "0.21 at 4 sites", "In2Zn": "-0.01 at 3 sites"}, "note": "It leaves out the 1 at which r²SCAN traps nothing, and so is probably too deep for the film as a whole. At 2 of those 19 sites it rests on a form that is shallow in r²SCAN, with a filled level over the conduction edge or within 0.3 eV of it, and half or more of such forms ionised in a larger cell of an In–Ga–Zn oxide."}, "the formation energy at charge +2, in eV": {"sites": 21, "mean": {"r²SCAN": 2.84, "HSE06": 2.98, "DD-PBE0": 3.87, "HISS": 3.96, "HSE06, relaxed": 3.05}, "standard_deviation": {"r²SCAN": 0.62, "HSE06": 0.64, "DD-PBE0": 0.65, "HISS": 0.7, "HSE06, relaxed": 0.64}, "least": {"r²SCAN": 1.79, "HSE06": 1.88, "DD-PBE0": 2.79, "HISS": 2.89, "HSE06, relaxed": 1.93}, "most": {"r²SCAN": 3.97, "HSE06": 4.21, "DD-PBE0": 5.11, "HISS": 5.25, "HSE06, relaxed": 4.24}, "HSE06's_mean_by_the_metals": {"In2Zn": "2.71 at 3 sites", "In2Zn2": "2.80 at 3 sites", "In3Zn": "2.75 at 6 sites"}}, "the formation energy at charge 0, in eV": {"sites": 21, "mean": {"r²SCAN": 3.67, "HSE06": 3.43, "DD-PBE0": 3.49, "HISS": 3.83, "HSE06, relaxed": 3.43}, "standard_deviation": {"r²SCAN": 0.71, "HSE06": 0.72, "DD-PBE0": 0.72, "HISS": 0.75, "HSE06, relaxed": 0.72}, "least": {"r²SCAN": 2.65, "HSE06": 2.3, "DD-PBE0": 2.33, "HISS": 2.52, "HSE06, relaxed": 2.31}, "most": {"r²SCAN": 5.44, "HSE06": 5.2, "DD-PBE0": 5.25, "HISS": 5.55, "HSE06, relaxed": 5.19}, "HSE06's_mean_by_the_metals": {"In2Si": "3.95 at 4 sites", "In2Zn": "3.05 at 3 sites", "In2Zn2": "3.36 at 3 sites"}, "note": "At 2 of those 21 sites it rests on a form that is shallow in r²SCAN, with a filled level over the conduction edge or within 0.3 eV of it, and half or more of such forms ionised in a larger cell of an In–Ga–Zn oxide."}, "the trapped electrons' Kohn–Sham level, where it's the highest filled one, at charge 0, from the conduction edge, in eV": {"sites": 19, "mean": {"r²SCAN": -0.67, "HSE06": -1.24, "DD-PBE0": -2.12, "HISS": -1.72, "HSE06, relaxed": -1.34}, "standard_deviation": {"r²SCAN": 0.28, "HSE06": 0.37, "DD-PBE0": 0.4, "HISS": 0.47, "HSE06, relaxed": 0.33}, "least": {"r²SCAN": -1.12, "HSE06": -1.87, "DD-PBE0": -2.82, "HISS": -2.56, "HSE06, relaxed": -1.91}, "most": {"r²SCAN": -0.21, "HSE06": -0.63, "DD-PBE0": -1.46, "HISS": -0.98, "HSE06, relaxed": -0.86}, "HSE06's_mean_by_the_metals": {"In2Si": "-1.37 at 3 sites", "In2Zn": "-1.14 at 3 sites", "In2Zn2": "-1.00 at 3 sites"}, "note": "It leaves out any site whose level is buried in the valence band in one of these methods, and so may be too shallow. At 2 of those 19 sites it rests on a form that is shallow in r²SCAN, with a filled level over the conduction edge or within 0.3 eV of it, and half or more of such forms ionised in a larger cell of an In–Ga–Zn oxide."}, "the barrier of the lowest hop found at charge +2 (the vacancy moves), in eV": {"sites": 21, "mean": {"r²SCAN": 0.64, "HSE06": 0.68, "DD-PBE0": 0.69, "HISS": 0.76}, "standard_deviation": {"r²SCAN": 0.29, "HSE06": 0.3, "DD-PBE0": 0.3, "HISS": 0.35}, "least": {"r²SCAN": 0.25, "HSE06": 0.26, "DD-PBE0": 0.24, "HISS": 0.17}, "most": {"r²SCAN": 1.24, "HSE06": 1.26, "DD-PBE0": 1.24, "HISS": 1.46}, "HSE06's_mean_by_the_metals": {"In2Zn": "0.54 at 3 sites", "In2Zn2": "0.89 at 4 sites", "In3Zn": "0.69 at 6 sites"}}, "log10 of the rate per second of the lowest hop found at charge +2 (the vacancy moves), at 100 °C": {"sites": 21, "mean": {"r²SCAN": 4.7, "HSE06": 4.3, "DD-PBE0": 4.1, "HISS": 3.2}, "standard_deviation": {"r²SCAN": 4.1, "HSE06": 3.9, "DD-PBE0": 3.9, "HISS": 4.2}}, "log10 of the rate per second of the lowest hop found at charge +2 (the vacancy moves), at 250 °C": {"sites": 21, "mean": {"r²SCAN": 7.1, "HSE06": 6.8, "DD-PBE0": 6.7, "HISS": 6.1}, "standard_deviation": {"r²SCAN": 3.0, "HSE06": 2.8, "DD-PBE0": 2.8, "HISS": 3.0}}, "log10 of the rate per second of the lowest hop found at charge +2 (the vacancy moves), at 400 °C": {"sites": 21, "mean": {"r²SCAN": 8.4, "HSE06": 8.3, "DD-PBE0": 8.1, "HISS": 7.7}, "standard_deviation": {"r²SCAN": 2.4, "HSE06": 2.2, "DD-PBE0": 2.2, "HISS": 2.3}}, "the barrier of the lowest hop found at charge 0 (the vacancy moves), in eV": {"sites": 13, "mean": {"DD-PBE0": 1.75, "HISS": 1.99}, "standard_deviation": {"DD-PBE0": 0.78, "HISS": 0.85}, "least": {"DD-PBE0": 0.82, "HISS": 0.88}, "most": {"DD-PBE0": 3.03, "HISS": 3.54}, "note": "In r²SCAN the defect would probably ionise first at 12 of them, and the hop is shallow at 11 of them, where a larger cell would probably lower its barrier."}, "log10 of the rate per second of the lowest hop found at charge 0 (the vacancy moves), at 100 °C": {"sites": 13, "mean": {"DD-PBE0": -9.5, "HISS": -12.9}, "standard_deviation": {"DD-PBE0": 10.1, "HISS": 11.0}}, "log10 of the rate per second of the lowest hop found at charge 0 (the vacancy moves), at 250 °C": {"sites": 13, "mean": {"DD-PBE0": -2.9, "HISS": -5.2}, "standard_deviation": {"DD-PBE0": 7.1, "HISS": 7.8}}, "log10 of the rate per second of the lowest hop found at charge 0 (the vacancy moves), at 400 °C": {"sites": 13, "mean": {"DD-PBE0": 0.8, "HISS": -1.0}, "standard_deviation": {"DD-PBE0": 5.5, "HISS": 6.0}}}